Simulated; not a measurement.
{"formula": "Sb2O3", "space_group": "Fd-3m", "property": "relaxed structure and ground state", "method": {"name": "PBE+D3", "program": "dft", "in_general": "The crystal is relaxed with density functional theory in a plane-wave PAW code, using PBE+D3, with spin. That is PBE, a GGA functional, with the D3(BJ) correction for dispersion forces. DFT starts from a learned potential's guess (PET-MAD or PET-OMat) where that lies near the starting structure, and from the starting structure too where the guess goes far. A few collinear magnetic orders are tried wherever a moment survives, and the relaxation keeps the starting symmetry unless such an order lowers it. All this is at 0 K, for perfectly ordered crystals, without zero-point energy, spin–orbit coupling or a Hubbard U."}, "values": {"volume_Å3_per_atom": 17.15, "density_g_per_cm3": 5.64, "formation_energy_eV_per_atom": -1.312, "band_gap_eV": 3.06, "least_direct_gap_eV": 3.31, "magnetic_order": "none"}, "structure": {"origin_choice": 2, "cell": {"a": 11.113}, "sites": [["Sb", "32e", 0.2419, 0.2419, 0.2419], ["O", "48f", 0.3158, 0.125, 0.125]], "relaxed_in": "PBE+D3", "starting_structure": "a measured one from the Crystallography Open Database", "before_relaxation": {"space_group": "Fd-3m", "origin_choice": 2, "cell": {"a": 11.152}, "sites": [["Sb", "32e", 0.2397, 0.2397, 0.2397], ["O", "48f", 0.3113, 0.125, 0.125]]}}, "measured": ["Measured at an unlisted temperature: a = 11.152 Å (Svensson, Acta Crystallographica B, 1975; COD 9007609). The relaxed volume is 1.1% smaller. In the measured cell, the relaxed fractional coordinates put every atom within 0.05 Å of its measured place."], "notes_on_the_results": {"notes": ["Relaxed Sb₂O₃: space group Fd-3m, 20 atoms in the primitive cell, 17.15 Å³ per atom, 5.64 g/cm³", "Neighbours: Sb has 6 O (3 at 2.01 and 3 at 2.86 Å) [SbO₃ trigonal pyramid]. O has 4 Sb (2 at 2.01 and 2 at 2.86 Å, the nearest two 132° apart). The shortest Sb–Sb distance is 3.67 Å.", "The strongest bonds, judged by their lengths, form separate Sb₄O₆ groups, and the shortest contact between those is Sb–O at 2.86 Å.", "Formation energy: −1.312 eV per atom, from rhombohedral Sb (space group R-3m) and O₂ molecules.", "Magnetism: no moments survive from a start with parallel spins.", "Band gap (PBE+D3): 3.06 eV, indirect, from a point near k = (0.63, 0.63, 0) to Γ. The least direct gap is 3.31 eV, at a point near k = (0.11, 0, 0). Here k is in the reciprocal axes of the conventional cell."]}, "run_times": {"this_calculation": ["PBE+D3 single point (20 atoms, 3×3×3 k-mesh, spin-polarised): 6 s on 4 vCPUs (AMD EPYC).", "PBE+D3 relaxation, 2 runs (20 atoms): 6 s (5×5×5 k-mesh, 2 steps) and 7 s (3×3×3 k-mesh, 7 steps) on 4 vCPUs (AMD EPYC).", "PBE+D3 single point with band energies, 2 runs (20 atoms, 3×3×3 k-mesh): 5 s (bands at 13 k-points) and 6 s (bands at 21 k-points) on 4 vCPUs (AMD EPYC).", "s-dftd3, D3 dispersion energies at several volumes (20 atoms): 1 s on 4 vCPUs (Intel Xeon).", "Together these used 2.1 vCPU-minutes."]}}